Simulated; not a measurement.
{"formula": "LaMg2PtAu", "space_group": "I4mm", "property": "plasma frequency and Fermi velocity", "method": {"name": "r²SCAN", "program": "The DFT code and BoltzTraP2 26.3.1", "known_error": "In our tests on 28 metals, its plasma frequencies missed the measured ones by 13% in the median and were mostly too high, most of all in the magnets Fe and FeSn, at 1.7 and 2.6 times the measured."}, "notes": ["BoltzTraP2 interpolated the bands from 525 irreducible k-points. The sums over the Fermi surface are at 300 K, without spin–orbit coupling. The plasma frequency is Drude's, unscreened. All electrons are taken to have one mean free path λ, which isn't calculated. Correlations that make electrons heavier are left out."], "values": {"plasma_frequency_eV": 4.81, "rms_fermi_velocity_1e5_m_per_s": 5.68, "resistivity_times_mean_free_path_1e-16_ohm_m2": 12.9, "lowest_plasma_frequency_eV": 4.74, "highest_plasma_frequency_eV": 4.95, "resistivity_times_mean_free_path_along_best_axis_1e-16_ohm_m2": 12.8, "resistivity_times_mean_free_path_along_worst_axis_1e-16_ohm_m2": 12.9}, "structure": {"cell": {"a": 4.158, "c": 12.729}, "sites": [["La", "2a", 0, 0, 0], ["Mg", "4b", 0, 0.5, 0.2374], ["Pt", "2a", 0, 0, 0.6004], ["Au", "2a", 0, 0, 0.38]], "relaxed_in": "r²SCAN", "starting_structure": "a calculated one from the Open Quantum Materials Database"}, "ground_state": {"method": "r²SCAN", "program": "dft", "energy_above_hull_meV_per_atom": 1, "magnetic_order": "none"}, "notes_on_the_results": {"notes": ["The plasma frequency is 4.74 eV in the ab plane and 4.95 along c, with a root mean square of 4.81. On their own k-mesh, these sums have 0.60 states per eV and atom at the Fermi level.", "The resistivity times λ is 12.9 × 10⁻¹⁶ Ω m² in the ab plane and 12.8 along c, with a harmonic mean of 12.9."]}, "run_times": {"this_property": ["r²SCAN single point with band energies, 4 runs (5 atoms, 400 k-points): from 16 s (bands at 87 k-points) to 36 s (bands at 320 k-points) on 4 vCPUs (AMD EPYC), summing to 1.8 min.", "r²SCAN single point with band energies (5 atoms, 400 k-points, bands at 525 k-points): 11 s on 16 vCPUs (AMD EPYC).", "BoltzTraP2, band interpolation and Boltzmann transport, 3 runs (5 atoms, 5 bands): from 7 s (87 irreducible k-points) to 9 s (525 irreducible k-points) on 4 vCPUs (Intel Xeon), summing to 23 s.", "Together these used 12 vCPU-minutes."]}}